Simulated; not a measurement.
{"formula": "FePt5Cu4", "space_group": "P4/mmm", "property": "relaxed structure and formation energy", "method": {"name": "r²SCAN", "program": "our DFT code", "known_error": "On magnetic metals in our tests, it missed measured formation enthalpies by 0.08 eV per atom and volumes by 2% on average. Its competing phases and elements may have used any of our builds. Put on one zero, their energies agreed within 0.13 meV per atom in nine of ten, but about one magnetic run in fifty ended in another state."}, "notes": ["A learned potential took the relaxation's first steps, and DFT finished it. No distortion of lower symmetry was looked for, except any that an order of spins or orbitals brings, so the crystal may be unstable against one.", "The values with spin–orbit coupling rest on a further run, with no atom moved and the spins started along c. All the others leave it out. In our tests on six compounds, our DFT code and VASP differed by 0.01 eV per atom on average in the coupling's effect on the formation energy.", "The hull is built from a list of measured and predicted phases of these elements, in the same method. Most of those were relaxed by a learned potential and then loosely by DFT, which in a few left the potential's cell as it was.", "In our tests the cohesive energies of 22 transition metals missed by 0.4 eV per atom on average, and a compound carries its elements' errors in proportion.", "The states at the Fermi level are averaged over about 0.1 eV.", "A label such as Pt1 counts that element's sites, in the structure's order.", "The formation energy is relative to ferromagnetic bcc Fe, fcc Pt and fcc Cu.", "Our list of phases has no other structure of this formula, so none was compared.", "r²SCAN puts the magnetic metals Cr, Fe and Co too low in energy beside many of their compounds, so one that has been made can seem unstable, most of all where that element is among its competing phases. In our tests, the formation energies of CoSb, Co₂P, Zr₂Co, HfCo₂, FeGe, FeSi and Cr₃Si lay about 0.1 to 0.2 eV per atom above measured ones, but those of Pt's alloys with Cr or Fe (CrPt₃, FePt, FePt₃ and Fe₃Pt) lay about as far below.", "r²SCAN can give a metal moments that are too large, or that the real one lacks, and can choose the wrong order."], "values": {"formation_energy_eV_per_atom": -0.21, "energy_above_hull_meV_per_atom": 31, "cohesive_energy_eV_per_atom": 5.07, "band_gap_eV": 0.0, "states_at_fermi_level_per_eV_per_atom": 0.58, "unenhanced_sommerfeld_coefficient_mJ_per_K2_per_mol_of_atoms": 1.37, "density_g_per_cm3": 15.74, "volume_Å3_per_atom": 13.56, "magnetic_order": "antiferromagnetic", "kind_of_order_is_decided_in_this_method": true, "net_moment_μB_per_formula_unit": 0.0, "formation_energy_with_spin_orbit_eV_per_atom": -0.194, "band_gap_with_spin_orbit_eV": 0.0, "states_at_fermi_level_with_spin_orbit_per_eV_per_atom": 0.62, "dimensions_of_bonding": 3, "is_polar": false, "nearest_neighbours_Å": {"Pt–Cu": 2.63, "Fe–Pt": 2.65}, "neighbours": {"Fe": "8 Pt at 2.65 Å and 4 Fe at 2.76 Å [cuboctahedron]", "Pt1": "8 Cu at 2.64 Å and 4 Pt at 2.76 Å [cuboctahedron]", "Pt2": "4 Fe at 2.65 Å, 4 Cu at 2.66 Å and 4 Pt at 2.76 Å [cuboctahedron]", "Pt3": "8 Cu (4 at 2.63 and 4 at 2.64 Å) and 4 Pt at 2.76 Å [cuboctahedron]", "Cu1": "8 Pt (4 at 2.63 and 4 at 2.66 Å) and 4 Cu at 2.76 Å [cuboctahedron]", "Cu2": "8 Pt at 2.64 Å and 4 Cu at 2.76 Å [cuboctahedron]"}, "shortest_distances_of_other_pairs_Å": {"Fe–Cu": 3.61}, "lowest_mixture_of_other_formulas": [{"formula": "PtCu", "space_group": "R-3m", "share_of_atoms": 0.6, "formation_energy_eV_per_atom": -0.184, "structure_is_from": "the Materials Project"}, {"formula": "FePt2Cu", "space_group": "I4/mmm", "share_of_atoms": 0.4, "formation_energy_eV_per_atom": -0.327, "structure_is_from": "OQMD"}], "energy_above_that_mixture_meV_per_atom": 31}, "structure": {"cell": {"a": 2.758, "c": 17.82}, "sites": [["Fe", "1a", 0, 0, 0], ["Pt", "1d", 0.5, 0.5, 0.5], ["Pt", "2h", 0.5, 0.5, 0.1005], ["Pt", "2h", 0.5, 0.5, 0.301], ["Cu", "2g", 0, 0, 0.2023], ["Cu", "2g", 0, 0, 0.4006]], "relaxed_in": "r²SCAN", "before_relaxation": {"source": "a calculated one from the Alexandria database", "space_group": "P4/mmm", "cell": {"a": 2.762, "c": 18.291}, "sites": [["Fe", "1a", 0, 0, 0], ["Pt", "1d", 0.5, 0.5, 0.5], ["Pt", "2h", 0.5, 0.5, 0.0991], ["Pt", "2h", 0.5, 0.5, 0.3003], ["Cu", "2g", 0, 0, 0.2011], ["Cu", "2g", 0, 0, 0.4002]]}}, "run_times": {"relaxation_and_ground_state": ["The learned potential PET-OMat, first guess at the structure, which DFT may not use (10 atoms): 11 s on 4 vCPUs (AMD EPYC).", "Our DFT code, r²SCAN single point, 10 runs: from 12 s (10 atoms, 72 k-points, spin-polarised) to 50 s (10 atoms, 648 k-points, spin-polarised) on 4 vCPUs (AMD EPYC), summing to 3.9 min.", "Our DFT code, r²SCAN single point, 9 runs (spin-polarised): from 15 s (20 atoms, 162 k-points, light settings) to 65 s (40 atoms, 100 k-points, light settings) on 16 vCPUs (AMD EPYC), summing to 5.3 min.", "Our DFT code, r²SCAN relaxation, 6 runs (spin-polarised): from 17 s (10 atoms, 288 k-points, 6 steps) to 39 s (20 atoms, 324 k-points, 5 steps) on 16 vCPUs (AMD EPYC), summing to 2.8 min.", "Our DFT code, r²SCAN single point with band energies (20 atoms, 324 k-points, bands at 134 k-points, spin-polarised): 65 s on 16 vCPUs (AMD EPYC).", "Our DFT code, r²SCAN single point with density of states (20 atoms, 121 k-points, 968-point k-mesh for the density of states, spin-polarised): 45 s on 16 vCPUs (AMD EPYC).", "Our DFT code, r²SCAN+SOC single point with density of states (20 atoms, 121 k-points, 968-point k-mesh for the density of states): 2.9 min on 16 vCPUs (AMD EPYC).", "Together these used 3.7 vCPU-hours."]}}